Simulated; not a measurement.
{"formula": "Ba7AgGa5Se15", "space_group": "P31c", "property": "refractive index and optical absorption", "method": {"name": "r²SCAN+rVV10 by independent particles, moved to HSE06's gap, without excitons, local fields, phonons or spin–orbit coupling", "program": "dft", "known_error": "In our tests on 54 crystals with direct gaps over 1.2 eV, it missed the refractive index measured below the gap by 3% on average, while Abbe numbers were about a quarter too high, and absorption near the edge was often only half the measured."}, "notes": ["The onsets share the error of HSE06's gap. In our tests on 80 compounds of Cu or Ag, HSE06 missed the measured gap by 0.35 eV on average, and was usually too narrow.", "The remaining notes are on the crystal's structure and ground state.", "r²SCAN+rVV10 puts Cu's and Ag's filled d levels too high, so such a compound's gap is typically 0.6 to 1.1 eV too narrow, and can close."], "caution": "Some of these results are doubtful; see the notes after them.", "values": {"refractive_index_at_long_wavelengths": 2.42, "electronic_permittivity": 5.84, "refractive_index_at_589_nm": 2.57, "refractive_index_at_589_nm_by_polarisation": {"across c": 2.56, "along c": 2.59}, "birefringence_at_long_wavelengths": 0.025, "birefringence_at_589_nm": 0.026, "abbe_number": 12, "onset_of_direct_absorption_at_1_per_μm_eV": 3.09, "onset_above_band_gap_eV": 0.05, "onset_of_direct_absorption_at_10_per_μm_eV": 3.54, "direct_absorption_at_589_nm_per_μm": 0, "efficiency_of_an_ideal_solar_cell_0.5_μm_thick_by_direct_absorption_percent": 3.6}, "structure": {"cell": {"a": 10.023, "c": 18.683}, "sites": [["Ag", "2b", "1/3", "2/3", -0.0012], ["Ba", "2a", 0, 0, 0.0348], ["Ba", "6c", 0.0263, 0.4244, 0.6487], ["Ba", "6c", 0.08, 0.7269, 0.84], ["Ga", "2a", 0, 0, 0.227], ["Ga", "2b", "1/3", "2/3", 0.2785], ["Ga", "6c", 0.1094, 0.4637, 0.4501], ["Se", "2a", 0, 0, 0.3566], ["Se", "2b", "1/3", "2/3", 0.1541], ["Se", "2b", "1/3", "2/3", 0.7491], ["Se", "6c", 0.0159, 0.7875, 0.675], ["Se", "6c", 0.1049, 0.4388, 0.3211], ["Se", "6c", 0.1189, 0.6899, 0.4984], ["Se", "6c", 0.1209, 0.375, 0.9927]], "relaxed_in": "r²SCAN+rVV10", "starting_structure": "a calculated one from the Materials Project"}, "ground_state": {"method": "r²SCAN+rVV10", "program": "dft", "energy_above_hull_meV_per_atom": 0, "magnetic_order": "none"}, "notes_on_the_results": {"notes": ["Every transition is moved up by 0.47 eV, which makes the least direct gap 3.04 eV, as in HSE06. That is also its band gap.", "The transition across r²SCAN+rVV10's least direct gap, at Γ, is allowed: its Kane energy 2|p|²/m is 4.32 eV, as a mean over polarisations (6.5 across c and 0.00 along c). That is summed over the 2 transitions within about 0.03 eV of the lowest.", "Some polarisation reaches 1 per μm at 3.06 eV, and at 3.27 eV all of them do, a spread of 0.21 eV. By axis, it is first reached at 3.06 eV across c and 3.27 eV along c.", "Up to 10 eV, the mean ε₂, smoothed by 0.1 eV, has a peak of 9.1 at 6.4 eV.", "Sunlight (AM1.5G) offers 1.7 mA/cm² above the band gap of 3.04 eV, of which a film 500 nm thick on a mirror, with no reflection at its front, absorbs 1.4. With only the radiative loss of a perfect absorber with that gap, a film's efficiency would be 3.6%.", "Spin–orbit coupling, which is left out, narrows the band gap by 0.12 eV, and may move the onsets by as much."]}, "run_times": {"this_property": ["HSE06 single point with band energies (56 atoms, 4 k-points, bands at 2 k-points): 2.8 min on 32 vCPUs (AMD EPYC).", "r²SCAN+rVV10 single point with independent-particle optics (56 atoms, 12 k-points, 748 bands, k·p interpolation between the k-points): 3.2 min on 16 vCPUs (AMD EPYC).", "r²SCAN+rVV10 single point with independent-particle optics (56 atoms, 12 k-points, 1 k-point for the optics, 189 empty bands): 2.3 min on 16 vCPUs (AMD EPYC).", "Together these used 3.0 vCPU-hours."]}}